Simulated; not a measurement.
{"formula": "MnSiF6", "space_group": "P2_1/c", "property": "electric field gradients and quadrupole couplings", "method": {"name": "r²SCAN+U (U = 1.7 eV on Mn)", "program": "dft", "known_error": "In our tests on 74 crystals, none a known magnet or with a U, 83 quadrupole couplings lay typically 10% from the measured ones, but small ones can be far off, and in four salts with nearly degenerate d orbitals Fe's Mössbauer splittings were mostly 1.6 to 3 times too large."}, "notes": ["The gradients are for atoms at rest. Vzz is the tensor's principal value of largest size. A coupling is the size of eQVzz/h, for the isotope's tabulated quadrupole moment Q (Stone, IAEA, INDC(NDS)-0833, 2021). A site's number counts its element's sites in the structure's order.", "The gradients are those of the magnetic state, whose order, uneven filling of the orbitals or slight distortion can give a site a gradient or an asymmetry that the structure's symmetry forbids. Where it makes a site's atoms differ, the largest is given. An NQR line leaves out the hyperfine field of that order, which would split it.", "The remaining notes are on the crystal's structure and ground state.", "In our tests on five chlorides and bromides, the gap in r²SCAN with a U was up to 1.5 eV too narrow. We have tested no fluoride, whose gap may be several eV too narrow.", "r²SCAN+U can choose the wrong magnetic order, or give one to a crystal that really has none."], "caution": "The crystal's structure or ground state is in some doubt; see the notes after the results.", "structure": {"cell": {"a": 5.069, "b": 5.28, "c": 8.896, "beta": 124.5}, "sites": [["Mn", "2a", 0, 0, 0], ["Si", "2d", 0.5, 0, 0.5], ["F", "4e", 0.1777, 0.172, 0.4492], ["F", "4e", 0.2851, 0.7306, 0.4506], ["F", "4e", 0.3819, 0.0206, 0.2802]], "relaxed_in": "r²SCAN+U (U = 1.7 eV on Mn)", "starting_structure": "a calculated one from the Alexandria database"}, "values": {"sites": {"Mn": {"Vzz_1e21_V_per_m2": -0.32, "asymmetry": 0.41, "Vzz_axis": "at 43° to its shortest bond (to F)", "isotope": "55Mn", "quadrupole_coupling_size_MHz": 2.51, "highest_NQR_line_MHz": 0.731}, "Si": {"Vzz_1e21_V_per_m2": -0.057, "asymmetry": 0.27}, "F1": {"Vzz_1e21_V_per_m2": 14.1, "asymmetry": 0.11}, "F2": {"Vzz_1e21_V_per_m2": 14.0, "asymmetry": 0.11}, "F3": {"Vzz_1e21_V_per_m2": 14.0, "asymmetry": 0.13}}}, "ground_state": {"method": "r²SCAN+U", "program": "dft", "energy_above_hull_meV_per_atom": 0, "magnetic_order": "antiferromagnetic", "kind_of_order_is_decided_in_this_method": false}, "notes_on_the_results": {"notes": ["By Löwdin's projections, Mn's d orbitals hold 5.16 electrons, and dxy + dx²−y² − (dxz + dyz)/2 − dz² is 0.00, with z along the axis of Vzz. These counts move charge from anions to cations, so they compare only between sites with like neighbours, and to about 0.03 electron. A positive imbalance makes Vzz more positive, but uneven p orbitals, which aren't counted, often outweigh it.", "The remaining notes are on the crystal's structure and ground state.", "The magnetic order is undecided, since the lowest states are too close to rank with confidence.", "The gap depends on the order: in r²SCAN+U and on the same k-points, another state, with a net moment of 5.0 μB per formula unit, has a gap that is 0.33 eV narrower."]}, "run_times": {"this_property": ["r²SCAN+U single point with electric field gradients (16 atoms, 200 k-points, spin-polarised): 33 s on 16 vCPUs (AMD EPYC).", "r²SCAN+U single point (16 atoms, 200 k-points, spin-polarised): 37 s on 16 vCPUs (AMD EPYC).", "Together these used 19 vCPU-minutes."]}}